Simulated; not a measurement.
{"formula": "K2PdCl4", "space_group": "P4/mmm", "property": "spin–orbit splittings at the band edges", "method": {"name": "r²SCAN with spin–orbit coupling", "program": "dft", "known_error": "In our tests on 11 semiconductors with no atom heavier than tellurium, r²SCAN's split-off energies were typically 5% under the measured ones (in Carrier and Wei, arXiv:cond-mat/0403409), while its gaps are usually too narrow, and its spin splittings have had only one test against measurement (Sakano et al., arXiv:1205.3005)."}, "notes": ["The bands, and so the gap, were made self-consistent with spin–orbit coupling, with no atom moved.", "The crystal has an inversion, which with time reversal keeps every level twofold, so no band's spins are split.", "The remaining notes are on the crystal's structure and ground state.", "In our tests on compounds of Rh, Ir, Pd, Pt or Au with oxygen or a halogen, the gap in r²SCAN+rVV10 was typically 30 to 50% narrower than HSE06's, which may itself be too wide."], "structure": {"cell": {"a": 7.002, "c": 4.008}, "sites": [["K", "2e", 0, 0.5, 0.5], ["Pd", "1a", 0, 0, 0], ["Cl", "4j", 0.2339, 0.2339, 0]], "relaxed_in": "r²SCAN+rVV10", "starting_structure": "a measured one from the Crystallography Open Database"}, "values": {"r²SCAN_gap_without_the_coupling_eV": 1.66, "r²SCAN_gap_with_the_coupling_eV": 1.62, "valence_top_at": "A", "conduction_bottom_at": "M", "valence_spin_splitting_meV": 0, "valence_spin_splitting_coefficient_α_eV_Å": 0, "conduction_spin_splitting_meV": 0, "conduction_spin_splitting_coefficient_α_eV_Å": 0}, "measured": ["Measured: optical gap 1.83 eV (single crystal, 8 K, optical absorption)."], "ground_state": {"method": "r²SCAN+rVV10", "program": "dft", "energy_above_hull_meV_per_atom": 0, "magnetic_order": "none"}, "notes_on_the_results": {"notes": ["Without the coupling, neither edge is a threefold level that lies clear of the other bands, so no split-off energy is given."]}, "run_times": {"this_property": ["r²SCAN single point, 2 runs (7 atoms): 5 s (48 k-points) and 7 s (192 k-points) on 4 vCPUs (AMD EPYC).", "r²SCAN single point with band energies, 3 runs (7 atoms, 48 k-points): from 7 s (bands at 17 k-points) to 10 s (bands at 54 k-points) on 4 vCPUs (AMD EPYC), summing to 24 s.", "r²SCAN+SOC single point with band energies (7 atoms, 48 k-points, with a search for the band edges over many further k-points): 7 s on 16 vCPUs (AMD EPYC).", "Together these used 4.3 vCPU-minutes."]}}